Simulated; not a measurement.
{"formula": "AlN", "space_group": "Fm-3m", "property": "surface energy and band edges", "of": {"face": "(1 0 0)", "termination": "AlN, with AlN at 2.02 Å beneath it as cut"}, "method": {"name": "r²SCAN on a slab, with HSE06 for the band edges that are marked so", "program": "dft", "known_error": "In our tests on ten faces, ionisation energies were on average 0.4 eV off in HSE06 and 0.8 in r²SCAN, and up to 1.1 and 1.7 too low (MgO), and seven faces' affinities 0.3 and 0.4 eV off on average, and up to 0.9 and 1.2; the surface energy is untested."}, "notes": ["The band edges are the crystal's own, and leave out the face's states in the gap.", "The cut breaks 24.5 Al–N (2.02 Å) bonds per nm², for the two new faces together.", "The slab is bare and stoichiometric. A learned potential (PET-OMat) chose its cut and starting positions, from which r²SCAN relaxed it, with its middle held. A reconstruction may have been missed.", "The remaining notes are on the crystal's structure and ground state.", "A real form can lie above another if it is made at high pressure or temperature. DFT can also misrank two forms, as r²SCAN puts rutile above anatase, and hcp Co above bcc.", "The gap in r²SCAN is typically 20 to 30% too narrow, by our tests."], "caution": "Some of these results are doubtful; see the notes after them.", "structure": {"cell": {"a": 4.038}, "sites": [["Al", "4a", 0, 0, 0], ["N", "4b", 0.5, 0.5, 0.5]], "relaxed_in": "r²SCAN", "starting_structure": "a calculated one from the Materials Project", "slab": {"atoms": 22, "thickness_A": 22.2, "surface_cell": {"a": 2.86, "b": 2.86, "gamma": 90.0}}}, "values": {"surface_energy_J_per_m2": 1.54, "ionisation_energy_eV": 4.8, "electron_affinity_eV": -0.72, "ionisation_energy_hse06_eV": 5.25, "electron_affinity_hse06_eV": -0.83, "gap_at_face_eV": 3.81, "empty_surface_states_below_conduction_bottom_eV": 1.71, "tensile_surface_stress_averaged_over_directions_N_per_m": 6.1, "outer_atoms_move_out_from_slab_middle_A": {"Al": -0.03, "N": 0.04}}, "measured": ["Measured on AlN (wurtzite, P63mc): electron affinity 1.9 eV (298 K).", "Measured on AlN (phase not stated): electron affinity 1.9 eV (clean surface, approximate).", "Measured on AlN (P63mc): ionisation energy 9.5 eV (air-exposed epitaxial film, unchanged after sputter and anneal, synchrotron ARUPS)."], "ground_state": {"method": "r²SCAN", "program": "dft", "energy_above_hull_meV_per_atom": 169, "magnetic_order": "none"}, "notes_on_the_results": {"notes": ["The lowest of the face's empty states lies only 0.99 eV under the vacuum level, and so may reach well outside the face.", "The remaining notes are on the crystal's structure and ground state.", "The crystal lies 169 meV per atom above another structure of this formula, a measured one (COD 9008860) in space group P6_3mc."]}, "run_times": {"this_property": ["The learned potential PET-OMat, first guess at the structure, which DFT may not use (2 atoms): 6 s on 4 vCPUs (AMD EPYC).", "The learned potential PET-OMat, screening and relaxations of candidate slabs, 3 runs (at most 128 atoms): from 27 s (1 face) to 43 s (7 faces) on 16 vCPUs, summing to 1.7 min.", "r²SCAN relaxation in a fixed cell, 3 runs (cell with vacuum): from 6 s (16 atoms, 36 k-points, 4 steps) to 14 s (22 atoms, 24 k-points, 4 steps) on 4 vCPUs, summing to 31 s.", "r²SCAN relaxation in a fixed cell, 5 runs (cell with vacuum): from 9 s (30 atoms, 16 k-points, 5 steps) to 15 s (60 atoms, 12 k-points, 4 steps) on 16 vCPUs (AMD EPYC), summing to 56 s.", "r²SCAN single point, 13 runs: from 2 s (2 atoms, 768 k-points) to 18 s (30 atoms, 40 k-points, cell with vacuum) on 4 vCPUs, summing to 1.9 min.", "r²SCAN single point, 3 runs (cell with vacuum): from 13 s (42 atoms, 25 k-points) to 14 s (60 atoms, 20 k-points) on 16 vCPUs (AMD EPYC), summing to 40 s.", "r²SCAN single point with band energies, 4 runs (cell with vacuum): from 9 s (22 atoms, 64 k-points, bands at 38 k-points) to 31 s (60 atoms, 20 k-points, bands at 33 k-points) on 16 vCPUs (AMD EPYC), summing to 81 s.", "r²SCAN single point with band energies, 2 runs (2 atoms, bands at 1 k-point): 4 s (7×7×7 k-mesh) and 4 s (432 k-points) on 4 vCPUs (AMD EPYC).", "HSE06 single point with band energies (2 atoms, 7×7×7 k-mesh, bands at 1 k-point): 3 s on 16 vCPUs (AMD EPYC).", "HSE06 single point, 4 runs (cell with vacuum): from 12 s (16 atoms, 25 k-points) to 1.9 min (44 atoms, 9 k-points) on 16 vCPUs (AMD EPYC), summing to 3.4 min.", "Together these used 2.3 vCPU-hours.", "These runs were for 4 cuts of its faces together."]}}